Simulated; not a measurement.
{"formula": "Ru2NbSn", "space_group": "I4/mmm", "property": "optical response and colour of a metal", "method": {"name": "r²SCAN", "program": "dft", "known_error": "In our tests on 21 metals, its reflectance near 633 nm missed the measured one by 4 percentage points in the median, but by 19 to 28 in copper, TiN and AuAl₂, and in an earlier test by 38 in VN."}, "notes": ["The spectrum is that of independent particles, without local fields or spin–orbit coupling. The free electrons' damping isn't calculated, but taken as 0.1 eV. The transitions between bands are smeared by 0.1 eV, and their lifetimes, which would smooth peaks and dips, are left out.", "A reflectance is a flat surface's at normal incidence, and the colour is that of its mirror reflection in daylight. They and ε are means over polarisations. The film is free-standing and has that mean ε, and the sunlight is AM1.5G. The sphere is far smaller than the wavelength, and a value for a range is a mean over photon energy.", "These are the figures of the magnetic order that is given, and can change much with that order. The plasma energy and colour can be far off if the moments are false.", "The lowest plasmon is taken as the first energy at which ε₁ rises through zero with an ε₂ under 2, or under 5 if that zero is sharp. The strongest peak of energy loss can lie far higher. Over 8 eV ε₁ often grazes zero, so the plasmon can be many eV wide, and another zero could have counted. Its energy hasn't been tested against measurement.", "The remaining notes are on the crystal's structure and ground state.", "The magnetic orders were compared without spin–orbit coupling, which is strong on Ru, and can change which is lowest.", "r²SCAN can give a metal moments that are too large, or that the real one lacks, and can choose the wrong order."], "caution": "The crystal's structure or ground state is in some doubt; see the notes after the results.", "values": {"unscreened_plasma_energy_of_free_electrons_eV": 3.42, "least_unscreened_plasma_energy_over_polarisations_eV": 2.37, "polarisation_of_plasmon_and_onset": "across c", "lowest_plasmon_eV": 15.48, "interband_onset_eV": null, "reflectance_percent": {"450 nm": 61, "550 nm": 56, "633 nm": 52, "650 nm": 51}, "permittivity_at_633_nm": {"ε1": 31, "ε2": 17}, "interband_ε2": {"0.5 eV": 23, "0.75 eV": 17, "1 eV": 15, "1.25 eV": 6.6, "1.5 eV": 8.3, "2 eV": 19, "3 eV": 37, "5 eV": 13}, "colour_CIELAB": {"L*": 79, "a*": 0, "b*": -4, "C*": 4}, "sunlight_absorbed_by_an_opaque_piece_percent": 49, "daylight_through_a_10_nm_film_percent": 13, "width_of_hyperbolic_range_eV": 0.0, "absorption_of_a_small_sphere_in_water_um2_per_um3": {"400 to 700 nm": 4.8, "700 to 1350 nm": 2.9}, "mean_interband_ε2_from_800_to_2500_nm": 13}, "structure": {"cell": {"a": 4.57, "c": 6.172}, "sites": [["Ru", "4d", 0, 0.5, 0.25], ["Nb", "2a", 0, 0, 0], ["Sn", "2b", 0, 0, 0.5]], "relaxed_in": "r²SCAN", "starting_structure": "a calculated one from the Open Quantum Materials Database"}, "ground_state": {"method": "r²SCAN", "program": "dft", "energy_above_hull_meV_per_atom": 44, "magnetic_order": "antiferromagnetic"}, "notes_on_the_results": {"notes": ["The free electrons' plasma energy is 3.42 eV (3.8 across c and 2.4 along c). The plasmon is given for light polarised across c, where the crystal conducts best. That polarisation's ε₁ first rises through zero at 0.77 eV, but with an ε₂ of 21 that is too damped to count as a plasmon. The lowest zero that is sharp, or has little loss, is the plasmon at 15.48 eV.", "Up to 8 eV, the mean ε₂ of the transitions between bands has local peaks of 41 at 2.8 eV and 6.7 at 7.4 eV. For light polarised across c, the ε₂ of the transitions between bands is already over 1 at 0.3 eV, the lowest energy that is looked at, so no onset is given. A clear window, in which it stays under 1 just above the plasmon, is looked for only where the plasmon lies under 5 eV.", "At 633 nm, depending on the polarisation, it reflects 51% across c and 54% along c, a contrast of 4 points by the unrounded values.", "Between 0.5 and 5 eV, a small sphere of it in water absorbs with its most prominent peak at 1.12 eV, where its cross-section for each volume is 4.8 μm² per μm³ and ε is 5.2 + 13i for the polarisation that absorbs most. By 5 eV that cross-section has risen further, to 42. The sphere's plasmon needs ε₁ near −3.5 and a small ε₂.", "From 0.39 eV to 0.77 eV, ε₁ is negative for one polarisation and positive for another, and that is the widest of several such stretches. But to count as hyperbolic it has to be larger in size than ε₂ in both, and no such range is 0.05 eV wide. Within that stretch it comes nearest at 0.60 eV, where ε is −14 + 28i across c and 9.3 + 19i along c.", "The remaining notes are on the crystal's structure and ground state.", "The crystal's relaxation began in space group Fm-3m with 4 atoms in the primitive cell, and didn't keep that symmetry.", "Another structure of this formula, one from OQMD in space group I4/mmm too, with much the same sites, lies 23 meV per atom below the crystal.", "Against the structure on which the magnetic orders were first compared, the lowest one's relaxation strains the crystal by up to 3.0%."]}, "run_times": {"this_property": ["r²SCAN single point with independent-particle optics (8 atoms, 1,728 k-points, 132 bands, k·p interpolation between the k-points, spin-polarised): 1.8 min on 16 vCPUs (Intel Xeon)."]}}